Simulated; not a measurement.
{"series": "a molecule that takes the H off one passivated site (at H108, a dangling bond on Si, backed by three Si) in a stack of Al₂O₃ on Si(001), by the molecule", "what_changes": "the molecule", "about": "These values are gathered from the members' own records, and the series may have further members that aren't given here. A pair of members is compared in the methods that have both. The methods disagree on it if two put it in opposite orders, each by more than any stated margin, and it's otherwise too close to tell if one is within that margin. Signs are counted likewise. A percentage is null where the mean size is within the margin. Agreement between methods doesn't show that they're right.", "quantities": [{"quantity": "the barrier from the start, in eV", "methods_and_checks": [{"for": ["HF"], "about": "Plane-wave PAW DFT, with waves that fade out about a cutoff of 510 eV and end at 561, the one k-point (¼, ¼, ¼) and 0.01 eV of Gaussian smearing. A learned potential proposed each route, and r²SCAN and HSE06 each relaxed its ends and its elastic band, unless a member's note says otherwise. The other hybrids are single points on HSE06's path, and the other functionals on r²SCAN's. Each member has its own lowest route, so the partner atoms can differ, as well as what the series changes. A route has a start and an end. Each is this route's own local minimum, with the reactants or the products side by side, and their lowest form can lie well under it. A site alone was relaxed once from the clean stack's structure, with no search for lower forms. Against 10 measured activation energies of H₂'s reaction with dangling bonds and of the H's loss, with zero-point terms, HSE06 was 0.35 eV off on average (16% of their size). That missed our marks, but beat predicting no change between like cases. The others' mean misses were: HISS 0.36 eV (17%), r²SCAN 0.39 eV (18%). At the Si and Ge of a channel, its barriers counted from H₂ in the gas were on average 0.33 eV too low (21%), and its energies to free an H atom 0.48 eV too high (18%). Some of the measured barriers count from H₂ dissolved in the oxide, which could move that first error by 0.1 eV (6%) either way. Those are all in Si, SiGe, SiC or SiO₂, and no other material's, passivant's or step's energy was checked. On Al₂O₃ on Si(001): The disorder of so small a cell leaves a built-in field of about 0.7 V/nm in the film, in HSE06, which shifts its levels with depth."}, {"for": ["H₂", "H₂O", "NH₃"], "about": "Plane-wave PAW DFT, with waves that fade out about a cutoff of 510 eV and end at 561, the one k-point (¼, ¼, ¼) and 0.01 eV of Gaussian smearing. A learned potential proposed each route, and r²SCAN and HSE06 each relaxed its ends and its elastic band, unless a member's note says otherwise. The other hybrids are single points on HSE06's path, and the other functionals on r²SCAN's. Each member has its own lowest route, so the partner atoms can differ, as well as what the series changes. A route has a start and an end. Each is this route's own local minimum, with the reactants or the products side by side, and their lowest form can lie well under it. Against 10 measured activation energies of H₂'s reaction with dangling bonds and of the H's loss, with zero-point terms, HSE06 was 0.35 eV off on average (16% of their size). That missed our marks, but beat predicting no change between like cases. The others' mean misses were: HISS 0.36 eV (17%), r²SCAN 0.39 eV (18%). At the Si and Ge of a channel, its barriers counted from H₂ in the gas were on average 0.33 eV too low (21%), and its energies to free an H atom 0.48 eV too high (18%). Some of the measured barriers count from H₂ dissolved in the oxide, which could move that first error by 0.1 eV (6%) either way. Those are all in Si, SiGe, SiC or SiO₂, and no other material's, passivant's or step's energy was checked. On Al₂O₃ on Si(001): The disorder of so small a cell leaves a built-in field of about 0.7 V/nm in the film, in HSE06, which shifts its levels with depth."}], "members": [{"member": "HF", "note": "In HSE06 and r²SCAN the step between the relaxed ends differs from its name, as O216–H258 also breaks.", "HSE06": 1.88, "HISS": 2.0, "r²SCAN": 1.8, "r²SCAN+rVV10": 1.79, "RPBE": 1.63}, {"member": "H₂", "note": "In HSE06 the path passes a well of at least 0.71 eV, so it is more than one step, and only one of its tops was climbed. In r²SCAN the path passes a well of at least 0.57 eV, so it is more than one step, and only one of its tops was climbed.", "HSE06": 1.65, "HISS": 1.89, "r²SCAN": 1.63, "r²SCAN+rVV10": 1.61, "RPBE": 1.53}, {"member": "H₂O", "note": "The two functionals' paths differ, so only the values on HSE06's, whose climbed top is the lower, are given here. In HSE06 the program warned that an end may lie above its minimum, which would make the barrier from it too low. In HSE06 the path passes a well of at least 0.43 eV, so it is more than one step, and only one of its tops was climbed. In HSE06 the path dips at least 0.43 eV under its end on that side of the top, so the barrier from that dip is higher. HSE06's band came to another top than r²SCAN's, with an atom over 0.7 Å away. So their barriers differ by the route as well as by the functional, and the top's vibrations aren't those of HSE06's."}, {"member": "NH₃", "note": "In HSE06 and r²SCAN the program warned that an end may lie above its minimum, which would make the barrier from it too low. In HSE06 the path passes a well of at least 0.26 eV, so it is more than one step, and only one of its tops was climbed. In HSE06 the path dips at least 0.21 eV under its start on that side of the top, so the barrier from that dip is higher. In r²SCAN the path passes a well of at least 0.30 eV, so it is more than one step, and only one of its tops was climbed. In r²SCAN the path dips at least 0.18 eV under its start on that side of the top, so the barrier from that dip is higher.", "HSE06": 0.91, "HISS": 1.0, "r²SCAN": 0.91, "RPBE": 0.95}]}, {"quantity": "the reverse barrier, in eV", "methods_and_checks": [{"for": ["HF"], "about": "Plane-wave PAW DFT, with waves that fade out about a cutoff of 510 eV and end at 561, the one k-point (¼, ¼, ¼) and 0.01 eV of Gaussian smearing. A learned potential proposed each route, and r²SCAN and HSE06 each relaxed its ends and its elastic band, unless a member's note says otherwise. The other hybrids are single points on HSE06's path, and the other functionals on r²SCAN's. Each member has its own lowest route, so the partner atoms can differ, as well as what the series changes. A route has a start and an end. Each is this route's own local minimum, with the reactants or the products side by side, and their lowest form can lie well under it. A site alone was relaxed once from the clean stack's structure, with no search for lower forms. Against 10 measured activation energies of H₂'s reaction with dangling bonds and of the H's loss, with zero-point terms, HSE06 was 0.35 eV off on average (16% of their size). That missed our marks, but beat predicting no change between like cases. The others' mean misses were: HISS 0.36 eV (17%), r²SCAN 0.39 eV (18%). At the Si and Ge of a channel, its barriers counted from H₂ in the gas were on average 0.33 eV too low (21%), and its energies to free an H atom 0.48 eV too high (18%). Some of the measured barriers count from H₂ dissolved in the oxide, which could move that first error by 0.1 eV (6%) either way. Those are all in Si, SiGe, SiC or SiO₂, and no other material's, passivant's or step's energy was checked. On Al₂O₃ on Si(001): The disorder of so small a cell leaves a built-in field of about 0.7 V/nm in the film, in HSE06, which shifts its levels with depth."}, {"for": ["H₂", "H₂O", "NH₃"], "about": "Plane-wave PAW DFT, with waves that fade out about a cutoff of 510 eV and end at 561, the one k-point (¼, ¼, ¼) and 0.01 eV of Gaussian smearing. A learned potential proposed each route, and r²SCAN and HSE06 each relaxed its ends and its elastic band, unless a member's note says otherwise. The other hybrids are single points on HSE06's path, and the other functionals on r²SCAN's. Each member has its own lowest route, so the partner atoms can differ, as well as what the series changes. A route has a start and an end. Each is this route's own local minimum, with the reactants or the products side by side, and their lowest form can lie well under it. Against 10 measured activation energies of H₂'s reaction with dangling bonds and of the H's loss, with zero-point terms, HSE06 was 0.35 eV off on average (16% of their size). That missed our marks, but beat predicting no change between like cases. The others' mean misses were: HISS 0.36 eV (17%), r²SCAN 0.39 eV (18%). At the Si and Ge of a channel, its barriers counted from H₂ in the gas were on average 0.33 eV too low (21%), and its energies to free an H atom 0.48 eV too high (18%). Some of the measured barriers count from H₂ dissolved in the oxide, which could move that first error by 0.1 eV (6%) either way. Those are all in Si, SiGe, SiC or SiO₂, and no other material's, passivant's or step's energy was checked. On Al₂O₃ on Si(001): The disorder of so small a cell leaves a built-in field of about 0.7 V/nm in the film, in HSE06, which shifts its levels with depth."}], "members": [{"member": "HF", "note": "In HSE06 and r²SCAN the step between the relaxed ends differs from its name, as O216–H258 also breaks.", "HSE06": 1.87, "HISS": 2.05, "r²SCAN": 1.84, "r²SCAN+rVV10": 1.82, "RPBE": 1.59}, {"member": "H₂", "note": "In HSE06 the path passes a well of at least 0.71 eV, so it is more than one step, and only one of its tops was climbed. In r²SCAN the path passes a well of at least 0.57 eV, so it is more than one step, and only one of its tops was climbed.", "HSE06": 1.65, "HISS": 1.89, "r²SCAN": 1.63, "r²SCAN+rVV10": 1.61, "RPBE": 1.53}, {"member": "H₂O", "note": "The two functionals' paths differ, so only the values on HSE06's, whose climbed top is the lower, are given here. In HSE06 the program warned that an end may lie above its minimum, which would make the barrier from it too low. In HSE06 the path passes a well of at least 0.43 eV, so it is more than one step, and only one of its tops was climbed. In HSE06 the path dips at least 0.43 eV under its end on that side of the top, so the barrier from that dip is higher. HSE06's band came to another top than r²SCAN's, with an atom over 0.7 Å away. So their barriers differ by the route as well as by the functional, and the top's vibrations aren't those of HSE06's.", "HSE06": 0.91, "HISS": 1.08}, {"member": "NH₃", "note": "In HSE06 and r²SCAN the program warned that an end may lie above its minimum, which would make the barrier from it too low. In HSE06 the path passes a well of at least 0.26 eV, so it is more than one step, and only one of its tops was climbed. In HSE06 the path dips at least 0.21 eV under its start on that side of the top, so the barrier from that dip is higher. In r²SCAN the path passes a well of at least 0.30 eV, so it is more than one step, and only one of its tops was climbed. In r²SCAN the path dips at least 0.18 eV under its start on that side of the top, so the barrier from that dip is higher.", "HSE06": 1.53, "HISS": 1.64, "r²SCAN": 1.51, "r²SCAN+rVV10": 1.51, "RPBE": 1.49}], "agreement": {"margin": 0.05, "all methods": {"on_each_member's_sign": {"agree": 4, "disagree": 0}, "on_each_pair's_order": {"agree": 5, "disagree": 0, "too_close_to_tell": 1}}, "HISS against HSE06": {"on_each_member's_sign": {"agree": 4, "disagree": 0}, "on_each_pair's_order": {"agree": 6, "disagree": 0}, "mean_difference": 0.175, "mean_absolute_difference_as_percent_of_the_mean_size": 11.7, "mean_absolute_difference_in_changes_between_members_as_percent_of_their_mean_size": 13.3}, "r²SCAN against HSE06": {"on_each_member's_sign": {"agree": 3, "disagree": 0}, "on_each_pair's_order": {"agree": 3, "disagree": 0}, "mean_difference": -0.0233, "mean_absolute_difference_as_percent_of_the_mean_size": 1.4, "mean_absolute_difference_in_changes_between_members_as_percent_of_their_mean_size": 2.9}, "r²SCAN+rVV10 against HSE06": {"on_each_member's_sign": {"agree": 3, "disagree": 0}, "on_each_pair's_order": {"agree": 3, "disagree": 0}, "mean_difference": -0.0367, "mean_absolute_difference_as_percent_of_the_mean_size": 2.2, "mean_absolute_difference_in_changes_between_members_as_percent_of_their_mean_size": 8.8}, "RPBE against HSE06": {"on_each_member's_sign": {"agree": 3, "disagree": 0}, "on_each_pair's_order": {"agree": 2, "disagree": 0, "too_close_to_tell": 1}, "mean_difference": -0.147, "mean_absolute_difference_as_percent_of_the_mean_size": 8.7, "mean_absolute_difference_in_changes_between_members_as_percent_of_their_mean_size": 70.6}}}, {"quantity": "the reaction energy, in eV", "methods_and_checks": [{"for": ["HF"], "about": "Plane-wave PAW DFT, with waves that fade out about a cutoff of 510 eV and end at 561, the one k-point (¼, ¼, ¼) and 0.01 eV of Gaussian smearing. A learned potential proposed each route, and r²SCAN and HSE06 each relaxed its ends and its elastic band, unless a member's note says otherwise. The other hybrids are single points on HSE06's path, and the other functionals on r²SCAN's. Each member has its own lowest route, so the partner atoms can differ, as well as what the series changes. A route has a start and an end. Each is this route's own local minimum, with the reactants or the products side by side, and their lowest form can lie well under it. A site alone was relaxed once from the clean stack's structure, with no search for lower forms. Against 10 measured activation energies of H₂'s reaction with dangling bonds and of the H's loss, with zero-point terms, HSE06 was 0.35 eV off on average (16% of their size). That missed our marks, but beat predicting no change between like cases. The others' mean misses were: HISS 0.36 eV (17%), r²SCAN 0.39 eV (18%). At the Si and Ge of a channel, its barriers counted from H₂ in the gas were on average 0.33 eV too low (21%), and its energies to free an H atom 0.48 eV too high (18%). Some of the measured barriers count from H₂ dissolved in the oxide, which could move that first error by 0.1 eV (6%) either way. Those are all in Si, SiGe, SiC or SiO₂, and no other material's, passivant's or step's energy was checked. On Al₂O₃ on Si(001): The disorder of so small a cell leaves a built-in field of about 0.7 V/nm in the film, in HSE06, which shifts its levels with depth."}, {"for": ["H₂", "H₂O", "NH₃"], "about": "Plane-wave PAW DFT, with waves that fade out about a cutoff of 510 eV and end at 561, the one k-point (¼, ¼, ¼) and 0.01 eV of Gaussian smearing. A learned potential proposed each route, and r²SCAN and HSE06 each relaxed its ends and its elastic band, unless a member's note says otherwise. The other hybrids are single points on HSE06's path, and the other functionals on r²SCAN's. Each member has its own lowest route, so the partner atoms can differ, as well as what the series changes. A route has a start and an end. Each is this route's own local minimum, with the reactants or the products side by side, and their lowest form can lie well under it. Against 10 measured activation energies of H₂'s reaction with dangling bonds and of the H's loss, with zero-point terms, HSE06 was 0.35 eV off on average (16% of their size). That missed our marks, but beat predicting no change between like cases. The others' mean misses were: HISS 0.36 eV (17%), r²SCAN 0.39 eV (18%). At the Si and Ge of a channel, its barriers counted from H₂ in the gas were on average 0.33 eV too low (21%), and its energies to free an H atom 0.48 eV too high (18%). Some of the measured barriers count from H₂ dissolved in the oxide, which could move that first error by 0.1 eV (6%) either way. Those are all in Si, SiGe, SiC or SiO₂, and no other material's, passivant's or step's energy was checked. On Al₂O₃ on Si(001): The disorder of so small a cell leaves a built-in field of about 0.7 V/nm in the film, in HSE06, which shifts its levels with depth."}], "members": [{"member": "HF", "note": "In HSE06 and r²SCAN the step between the relaxed ends differs from its name, as O216–H258 also breaks.", "HSE06": 0.01, "HISS": -0.05, "r²SCAN": -0.04, "r²SCAN+rVV10": -0.03, "RPBE": 0.04}, {"member": "H₂", "note": "In HSE06 the path passes a well of at least 0.71 eV, so it is more than one step, and only one of its tops was climbed. In r²SCAN the path passes a well of at least 0.57 eV, so it is more than one step, and only one of its tops was climbed.", "HSE06": 0.0, "HISS": 0.0, "r²SCAN": 0.0, "r²SCAN+rVV10": 0.0, "RPBE": 0.0}, {"member": "H₂O", "note": "In HSE06 the program warned that an end may lie above its minimum, which would make the barrier from it too low. In HSE06 the path passes a well of at least 0.43 eV, so it is more than one step, and only one of its tops was climbed. In HSE06 the path dips at least 0.43 eV under its end on that side of the top, so the barrier from that dip is higher. HSE06's band came to another top than r²SCAN's, with an atom over 0.7 Å away. So their barriers differ by the route as well as by the functional, and the top's vibrations aren't those of HSE06's.", "HSE06": -0.28, "HISS": -0.32, "r²SCAN": -0.31, "r²SCAN+rVV10": -0.29, "RPBE": -0.21}, {"member": "NH₃", "note": "In HSE06 and r²SCAN the program warned that an end may lie above its minimum, which would make the barrier from it too low. In HSE06 the path passes a well of at least 0.26 eV, so it is more than one step, and only one of its tops was climbed. In HSE06 the path dips at least 0.21 eV under its start on that side of the top, so the barrier from that dip is higher. In r²SCAN the path passes a well of at least 0.30 eV, so it is more than one step, and only one of its tops was climbed. In r²SCAN the path dips at least 0.18 eV under its start on that side of the top, so the barrier from that dip is higher.", "HSE06": -0.62, "HISS": -0.64, "r²SCAN": -0.6, "r²SCAN+rVV10": -0.58, "RPBE": -0.54}], "agreement": {"margin": 0.05, "all methods": {"on_each_member's_sign": {"agree": 2, "disagree": 0, "too_close_to_tell": 2}, "on_each_pair's_order": {"agree": 5, "disagree": 0, "too_close_to_tell": 1}}, "HISS against HSE06": {"on_each_member's_sign": {"agree": 2, "disagree": 0, "too_close_to_tell": 2}, "on_each_pair's_order": {"agree": 5, "disagree": 0, "too_close_to_tell": 1}, "mean_difference": -0.03, "mean_absolute_difference_as_percent_of_the_mean_size": 13.2, "mean_absolute_difference_in_changes_between_members_as_percent_of_their_mean_size": 9.2}, "r²SCAN against HSE06": {"on_each_member's_sign": {"agree": 2, "disagree": 0, "too_close_to_tell": 2}, "on_each_pair's_order": {"agree": 5, "disagree": 0, "too_close_to_tell": 1}, "mean_difference": -0.015, "mean_absolute_difference_as_percent_of_the_mean_size": 11.0, "mean_absolute_difference_in_changes_between_members_as_percent_of_their_mean_size": 11.1}, "r²SCAN+rVV10 against HSE06": {"on_each_member's_sign": {"agree": 2, "disagree": 0, "too_close_to_tell": 2}, "on_each_pair's_order": {"agree": 5, "disagree": 0, "too_close_to_tell": 1}, "mean_difference": -0.0025, "mean_absolute_difference_as_percent_of_the_mean_size": 9.9, "mean_absolute_difference_in_changes_between_members_as_percent_of_their_mean_size": 11.5}, "RPBE against HSE06": {"on_each_member's_sign": {"agree": 2, "disagree": 0, "too_close_to_tell": 2}, "on_each_pair's_order": {"agree": 5, "disagree": 0, "too_close_to_tell": 1}, "mean_difference": 0.045, "mean_absolute_difference_as_percent_of_the_mean_size": 19.8, "mean_absolute_difference_in_changes_between_members_as_percent_of_their_mean_size": 12.9}}}, {"quantity": "the top's height over the separated reactants, with the site neutral, any molecule in the gas and any carrier at the band edge of Si, in eV", "methods_and_checks": [{"for": ["HF"], "about": "Plane-wave PAW DFT, with waves that fade out about a cutoff of 510 eV and end at 561, the one k-point (¼, ¼, ¼) and 0.01 eV of Gaussian smearing. A learned potential proposed each route, and r²SCAN and HSE06 each relaxed its ends and its elastic band, unless a member's note says otherwise. The other hybrids are single points on HSE06's path, and the other functionals on r²SCAN's. Each member has its own lowest route, so the partner atoms can differ, as well as what the series changes. A route has a start and an end. Each is this route's own local minimum, with the reactants or the products side by side, and their lowest form can lie well under it. A site alone was relaxed once from the clean stack's structure, with no search for lower forms. Against 10 measured activation energies of H₂'s reaction with dangling bonds and of the H's loss, with zero-point terms, HSE06 was 0.35 eV off on average (16% of their size). That missed our marks, but beat predicting no change between like cases. The others' mean misses were: HISS 0.36 eV (17%), r²SCAN 0.39 eV (18%). At the Si and Ge of a channel, its barriers counted from H₂ in the gas were on average 0.33 eV too low (21%), and its energies to free an H atom 0.48 eV too high (18%). Some of the measured barriers count from H₂ dissolved in the oxide, which could move that first error by 0.1 eV (6%) either way. Those are all in Si, SiGe, SiC or SiO₂, and no other material's, passivant's or step's energy was checked. On Al₂O₃ on Si(001): The disorder of so small a cell leaves a built-in field of about 0.7 V/nm in the film, in HSE06, which shifts its levels with depth."}, {"for": ["H₂", "H₂O", "NH₃"], "about": "Plane-wave PAW DFT, with waves that fade out about a cutoff of 510 eV and end at 561, the one k-point (¼, ¼, ¼) and 0.01 eV of Gaussian smearing. A learned potential proposed each route, and r²SCAN and HSE06 each relaxed its ends and its elastic band, unless a member's note says otherwise. The other hybrids are single points on HSE06's path, and the other functionals on r²SCAN's. Each member has its own lowest route, so the partner atoms can differ, as well as what the series changes. A route has a start and an end. Each is this route's own local minimum, with the reactants or the products side by side, and their lowest form can lie well under it. Against 10 measured activation energies of H₂'s reaction with dangling bonds and of the H's loss, with zero-point terms, HSE06 was 0.35 eV off on average (16% of their size). That missed our marks, but beat predicting no change between like cases. The others' mean misses were: HISS 0.36 eV (17%), r²SCAN 0.39 eV (18%). At the Si and Ge of a channel, its barriers counted from H₂ in the gas were on average 0.33 eV too low (21%), and its energies to free an H atom 0.48 eV too high (18%). Some of the measured barriers count from H₂ dissolved in the oxide, which could move that first error by 0.1 eV (6%) either way. Those are all in Si, SiGe, SiC or SiO₂, and no other material's, passivant's or step's energy was checked. On Al₂O₃ on Si(001): The disorder of so small a cell leaves a built-in field of about 0.7 V/nm in the film, in HSE06, which shifts its levels with depth."}], "members": [{"member": "HF", "note": "In HSE06 and r²SCAN the step between the relaxed ends differs from its name, as O216–H258 also breaks.", "HSE06": 1.75, "HISS": 1.84, "r²SCAN": 1.46, "r²SCAN+rVV10": 1.28, "RPBE": 1.92}, {"member": "H₂", "note": "In HSE06 the path passes a well of at least 0.71 eV, so it is more than one step, and only one of its tops was climbed. In r²SCAN the path passes a well of at least 0.57 eV, so it is more than one step, and only one of its tops was climbed.", "HSE06": 2.03, "HISS": 2.22, "r²SCAN": 1.94, "r²SCAN+rVV10": 1.81, "RPBE": 2.19}, {"member": "H₂O", "note": "The two functionals' paths differ, so only the values on HSE06's, whose climbed top is the lower, are given here. In HSE06 the program warned that an end may lie above its minimum, which would make the barrier from it too low. In HSE06 the path passes a well of at least 0.43 eV, so it is more than one step, and only one of its tops was climbed. In HSE06 the path dips at least 0.43 eV under its end on that side of the top, so the barrier from that dip is higher. HSE06's band came to another top than r²SCAN's, with an atom over 0.7 Å away. So their barriers differ by the route as well as by the functional, and the top's vibrations aren't those of HSE06's.", "HISS": 1.0}, {"member": "NH₃", "note": "In HSE06 and r²SCAN the program warned that an end may lie above its minimum, which would make the barrier from it too low. In HSE06 the path passes a well of at least 0.26 eV, so it is more than one step, and only one of its tops was climbed. In HSE06 the path dips at least 0.21 eV under its start on that side of the top, so the barrier from that dip is higher. In r²SCAN the path passes a well of at least 0.30 eV, so it is more than one step, and only one of its tops was climbed. In r²SCAN the path dips at least 0.18 eV under its start on that side of the top, so the barrier from that dip is higher.", "HSE06": 1.87, "HISS": 1.91, "r²SCAN": 1.64, "r²SCAN+rVV10": 1.37, "RPBE": 2.49}]}]}